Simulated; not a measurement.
{"series": "on several surfaces: first AlEt₃ monomer binds at X–H and loses Et as C₂H₆; and in this step H₂O replaces the grafted group's Et with OH, releasing C₂H₆", "what_changes": "the surface", "about": "These values are gathered from the members' own records, and the series may have further members that aren't given here. A pair of members is compared in the methods that have both. The methods disagree on it if two put it in opposite orders, each by more than any stated margin, and it's otherwise too close to tell if one is within that margin. Signs are counted likewise. A percentage is null where the mean size is within the margin. Agreement between methods doesn't show that they're right.", "quantities": [{"quantity": "the barrier from the lowest earlier minimum on the surface to the saddle, in eV"}, {"quantity": "the largest rise on the whole way from the reactants to the products, any desorption included, in eV"}, {"quantity": "the saddle's energy from the gas, in eV"}, {"quantity": "the adsorption energy, in eV", "methods_and_checks": [{"for": ["amorphous InGaZnO₄ with 6.9 OH per nm²", "amorphous Ta₂O₅ with 4.7 OH per nm²", "hydroxylated hexagonal La₂O₃(0001), with 10.0 OH per nm²", "hydroxylated α-Al₂O₃(0001), with 15.3 bridging OH per nm²"], "about": "Plane-wave PAW DFT on slabs in the DFT code, with no zero-point terms. A learned potential proposed the structures, r²SCAN+rVV10 converged them, and any other method is a single point on those. This sort of step missed our check against measurements. Against 4 measured apparent activation energies, of silanes with silica's OH and of water with Al–CH₃, with zero-point terms added, r²SCAN+rVV10 was off by 0.27 eV on average (31% of their mean size), and too low in 2. On the same structures the error was 0.26 eV (30%) in HSE06-D3(BJ), 0.28 eV (33%) in rev-vdW-DF2, 0.48 eV (56%) in RPBE. Of 5 differences over 0.3 eV between those cases, r²SCAN+rVV10 had the right sign in 3, and was off by 0.45 eV (55%) on average. One reference was measured in supercritical CO₂, and one is our slope through two measured rates. No barrier of a metal precursor, or on a nitride, was checked. As a rough test of energies, one molecule's ligand exchanges in r²SCAN+rVV10 released this share of a whole cycle's measured heat, which includes the film's condensation: 72% for Al₂O₃. RPBE has no dispersion term, so can put a state that dispersion binds, as it does a large adsorbed molecule, far too high. The methods' agreement is therefore also counted without it."}, {"for": ["α-cristobalite SiO₂(101) with 4.9 single silanols per nm²"], "about": "Plane-wave PAW DFT on slabs in the DFT code, with no zero-point terms. A learned potential proposed the structures, r²SCAN+rVV10 converged them, and any other method is a single point on those. This sort of step missed our check against measurements. Against 4 measured apparent activation energies, of silanes with silica's OH and of water with Al–CH₃, with zero-point terms added, r²SCAN+rVV10 was off by 0.27 eV on average (31% of their mean size), and too low in 2. On the same structures the error was 0.26 eV (30%) in HSE06-D3(BJ), 0.28 eV (33%) in rev-vdW-DF2, 0.48 eV (56%) in RPBE. Of 5 differences over 0.3 eV between those cases, r²SCAN+rVV10 had the right sign in 3, and was off by 0.45 eV (55%) on average. One reference was measured in supercritical CO₂, and one is our slope through two measured rates. No barrier of a metal precursor, or on a nitride, was checked. As a rough test of energies, one molecule's ligand exchanges in r²SCAN+rVV10 released this share of a whole cycle's measured heat, which includes the film's condensation: 72% for Al₂O₃. RPBE has no dispersion term, so can put a state that dispersion binds, as it does a large adsorbed molecule, far too high. The methods' agreement is therefore also counted without it. A value “on a cluster” is a hybrid's on the slab, corrected to the named method on a cluster that is cut from it, and so isn't independent of that hybrid's."}], "members": [{"member": "amorphous InGaZnO₄ with 6.9 OH per nm²", "note": "It lies at whichever site of one amorphous patch its own search chose, so a difference from another member can be that of their sites.", "r²SCAN+rVV10": -0.82, "HSE06-D3(BJ)": -0.7, "rev-vdW-DF2": -0.68, "RPBE": -0.15}, {"member": "amorphous Ta₂O₅ with 4.7 OH per nm²", "note": "Its own record lists a doubt. It lies at whichever site of one amorphous patch its own search chose, so a difference from another member can be that of their sites.", "r²SCAN+rVV10": -0.91, "HSE06-D3(BJ)": -0.82, "rev-vdW-DF2": -0.75, "RPBE": -0.23, "ωB97M-V": -0.9}, {"member": "hydroxylated hexagonal La₂O₃(0001), with 10.0 OH per nm²", "note": "Its own record lists a doubt. In its adsorbed state a bond of the surface's own has already changed. Its path starts with one bond already parted, for which no saddle was located.", "r²SCAN+rVV10": -0.81, "HSE06-D3(BJ)": -0.73, "rev-vdW-DF2": -0.7, "RPBE": -0.22, "ωB97M-V": -0.73}, {"member": "hydroxylated α-Al₂O₃(0001), with 15.3 bridging OH per nm²", "r²SCAN+rVV10": -0.7, "HSE06-D3(BJ)": -0.66, "rev-vdW-DF2": -0.66, "RPBE": -0.28, "ωB97M-V": -0.65}, {"member": "α-cristobalite SiO₂(101) with 4.9 single silanols per nm²", "note": "In its adsorbed state a bond of the surface's own has already changed.", "r²SCAN+rVV10": -1.02, "CCSD(T) on a cluster": -0.95, "HSE06-D3(BJ)": -1.01, "rev-vdW-DF2": -0.92, "RPBE": -0.63, "ωB97M-V": -0.94}], "agreement": {"margin": 0.03, "all methods but RPBE and CCSD(T) on a cluster": {"on_each_member's_sign": {"agree": 5, "disagree": 0}, "on_each_pair's_order": {"agree": 8, "disagree": 0, "too_close_to_tell": 2}}, "all methods": {"on_each_member's_sign": {"agree": 5, "disagree": 0}, "on_each_pair's_order": {"agree": 5, "disagree": 3, "too_close_to_tell": 2}}, "HSE06-D3(BJ) against r²SCAN+rVV10": {"on_each_member's_sign": {"agree": 5, "disagree": 0}, "on_each_pair's_order": {"agree": 9, "disagree": 0, "too_close_to_tell": 1}, "mean_difference": 0.068, "mean_absolute_difference_as_percent_of_the_mean_size": 8.0, "mean_absolute_difference_in_changes_between_members_as_percent_of_their_mean_size": 36.5}, "rev-vdW-DF2 against r²SCAN+rVV10": {"on_each_member's_sign": {"agree": 5, "disagree": 0}, "on_each_pair's_order": {"agree": 8, "disagree": 0, "too_close_to_tell": 2}, "mean_difference": 0.11, "mean_absolute_difference_as_percent_of_the_mean_size": 12.9, "mean_absolute_difference_in_changes_between_members_as_percent_of_their_mean_size": 37.8}, "ωB97M-V against r²SCAN+rVV10": {"on_each_member's_sign": {"agree": 4, "disagree": 0}, "on_each_pair's_order": {"agree": 6, "disagree": 0}, "mean_difference": 0.055, "mean_absolute_difference_as_percent_of_the_mean_size": 6.4, "mean_absolute_difference_in_changes_between_members_as_percent_of_their_mean_size": 22.6}, "RPBE against r²SCAN+rVV10": {"on_each_member's_sign": {"agree": 5, "disagree": 0}, "on_each_pair's_order": {"agree": 5, "disagree": 3, "too_close_to_tell": 2}, "mean_difference": 0.55, "mean_absolute_difference_as_percent_of_the_mean_size": 64.6, "mean_absolute_difference_in_changes_between_members_as_percent_of_their_mean_size": 112.2}}}, {"quantity": "the reaction energy, in eV", "methods_and_checks": [{"for": ["amorphous InGaZnO₄ with 6.9 OH per nm²", "amorphous Ta₂O₅ with 4.7 OH per nm²", "hydroxylated hexagonal La₂O₃(0001), with 10.0 OH per nm²", "hydroxylated α-Al₂O₃(0001), with 15.3 bridging OH per nm²"], "about": "Plane-wave PAW DFT on slabs in the DFT code, with no zero-point terms. A learned potential proposed the structures, r²SCAN+rVV10 converged them, and any other method is a single point on those. This sort of step missed our check against measurements. Against 4 measured apparent activation energies, of silanes with silica's OH and of water with Al–CH₃, with zero-point terms added, r²SCAN+rVV10 was off by 0.27 eV on average (31% of their mean size), and too low in 2. On the same structures the error was 0.26 eV (30%) in HSE06-D3(BJ), 0.28 eV (33%) in rev-vdW-DF2, 0.48 eV (56%) in RPBE. Of 5 differences over 0.3 eV between those cases, r²SCAN+rVV10 had the right sign in 3, and was off by 0.45 eV (55%) on average. One reference was measured in supercritical CO₂, and one is our slope through two measured rates. No barrier of a metal precursor, or on a nitride, was checked. As a rough test of energies, one molecule's ligand exchanges in r²SCAN+rVV10 released this share of a whole cycle's measured heat, which includes the film's condensation: 72% for Al₂O₃. RPBE has no dispersion term, so can put a state that dispersion binds, as it does a large adsorbed molecule, far too high. The methods' agreement is therefore also counted without it."}, {"for": ["α-cristobalite SiO₂(101) with 4.9 single silanols per nm²"], "about": "Plane-wave PAW DFT on slabs in the DFT code, with no zero-point terms. A learned potential proposed the structures, r²SCAN+rVV10 converged them, and any other method is a single point on those. This sort of step missed our check against measurements. Against 4 measured apparent activation energies, of silanes with silica's OH and of water with Al–CH₃, with zero-point terms added, r²SCAN+rVV10 was off by 0.27 eV on average (31% of their mean size), and too low in 2. On the same structures the error was 0.26 eV (30%) in HSE06-D3(BJ), 0.28 eV (33%) in rev-vdW-DF2, 0.48 eV (56%) in RPBE. Of 5 differences over 0.3 eV between those cases, r²SCAN+rVV10 had the right sign in 3, and was off by 0.45 eV (55%) on average. One reference was measured in supercritical CO₂, and one is our slope through two measured rates. No barrier of a metal precursor, or on a nitride, was checked. As a rough test of energies, one molecule's ligand exchanges in r²SCAN+rVV10 released this share of a whole cycle's measured heat, which includes the film's condensation: 72% for Al₂O₃. RPBE has no dispersion term, so can put a state that dispersion binds, as it does a large adsorbed molecule, far too high. The methods' agreement is therefore also counted without it. A value “on a cluster” is a hybrid's on the slab, corrected to the named method on a cluster that is cut from it, and so isn't independent of that hybrid's."}], "members": [{"member": "amorphous InGaZnO₄ with 6.9 OH per nm²", "note": "It lies at whichever site of one amorphous patch its own search chose, so a difference from another member can be that of their sites.", "r²SCAN+rVV10": -1.84, "HSE06-D3(BJ)": -1.7, "rev-vdW-DF2": -1.79, "RPBE": -1.95}, {"member": "amorphous Ta₂O₅ with 4.7 OH per nm²", "note": "Its own record lists a doubt. It lies at whichever site of one amorphous patch its own search chose, so a difference from another member can be that of their sites.", "r²SCAN+rVV10": -1.49, "HSE06-D3(BJ)": -1.34, "rev-vdW-DF2": -1.42, "RPBE": -1.64, "ωB97M-V": -1.42}, {"member": "hydroxylated hexagonal La₂O₃(0001), with 10.0 OH per nm²", "note": "Its own record lists a doubt.", "r²SCAN+rVV10": -2.02, "HSE06-D3(BJ)": -1.84, "rev-vdW-DF2": -1.93, "RPBE": -2.11, "ωB97M-V": -1.95}, {"member": "hydroxylated α-Al₂O₃(0001), with 15.3 bridging OH per nm²", "r²SCAN+rVV10": -1.81, "HSE06-D3(BJ)": -1.67, "rev-vdW-DF2": -1.73, "RPBE": -1.89, "ωB97M-V": -1.74}, {"member": "α-cristobalite SiO₂(101) with 4.9 single silanols per nm²", "r²SCAN+rVV10": -1.98, "HSE06-D3(BJ)": -1.86, "rev-vdW-DF2": -1.91, "RPBE": -2.0, "ωB97M-V": -1.89}], "agreement": {"margin": 0.03, "all methods but RPBE": {"on_each_member's_sign": {"agree": 5, "disagree": 0}, "on_each_pair's_order": {"agree": 8, "disagree": 0, "too_close_to_tell": 2}}, "all methods": {"on_each_member's_sign": {"agree": 5, "disagree": 0}, "on_each_pair's_order": {"agree": 8, "disagree": 0, "too_close_to_tell": 2}}, "HSE06-D3(BJ) against r²SCAN+rVV10": {"on_each_member's_sign": {"agree": 5, "disagree": 0}, "on_each_pair's_order": {"agree": 8, "disagree": 0, "too_close_to_tell": 2}, "mean_difference": 0.146, "mean_absolute_difference_as_percent_of_the_mean_size": 8.0, "mean_absolute_difference_in_changes_between_members_as_percent_of_their_mean_size": 10.6}, "rev-vdW-DF2 against r²SCAN+rVV10": {"on_each_member's_sign": {"agree": 5, "disagree": 0}, "on_each_pair's_order": {"agree": 8, "disagree": 0, "too_close_to_tell": 2}, "mean_difference": 0.072, "mean_absolute_difference_as_percent_of_the_mean_size": 3.9, "mean_absolute_difference_in_changes_between_members_as_percent_of_their_mean_size": 7.3}, "ωB97M-V against r²SCAN+rVV10": {"on_each_member's_sign": {"agree": 4, "disagree": 0}, "on_each_pair's_order": {"agree": 6, "disagree": 0}, "mean_difference": 0.075, "mean_absolute_difference_as_percent_of_the_mean_size": 4.1, "mean_absolute_difference_in_changes_between_members_as_percent_of_their_mean_size": 3.4}, "RPBE against r²SCAN+rVV10": {"on_each_member's_sign": {"agree": 5, "disagree": 0}, "on_each_pair's_order": {"agree": 9, "disagree": 0, "too_close_to_tell": 1}, "mean_difference": -0.09, "mean_absolute_difference_as_percent_of_the_mean_size": 4.9, "mean_absolute_difference_in_changes_between_members_as_percent_of_their_mean_size": 23.6}}}]}